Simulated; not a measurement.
{"formula": "Cr2F5", "space_group": "C2/c", "property": "band gap and magnetic moments under pressure", "method": {"name": "r²SCAN+U (U = 1 eV on Cr), from cells of slightly less and more volume with the shape and atoms relaxed, at 0 K", "program": "dft", "known_error": "In our tests of r²SCAN on nine mostly stiff crystals without moments, the gap's dE/d ln V was on average 1.0 eV from the measured one and its dE/dP 7 meV per GPa, though a soft crystal's error per GPa can be many times that, and those tests say nothing of a magnet's slopes."}, "notes": ["The remaining notes are on the crystal's structure and ground state.", "In our tests on five chlorides and bromides, the gap in r²SCAN with a U was up to 1.5 eV too narrow. We have tested no fluoride, whose gap may be several eV too narrow.", "r²SCAN+U can choose the wrong magnetic order, or give one to a crystal that really has none."], "caution": "Some of these results are doubtful; see the notes after them.", "structure": {"cell": {"a": 7.809, "b": 7.456, "c": 7.131, "beta": 120.53}, "sites": [["Cr", "4c", 0.25, 0.25, 0], ["Cr", "4d", 0.25, 0.25, 0.5], ["F", "4e", 0, 0.1842, 0.25], ["F", "8f", 0.1326, 0.2232, 0.6787], ["F", "8f", 0.1811, 0.4957, 0.4603]], "relaxed_in": "r²SCAN+U (U = 1 eV on Cr)", "starting_structure": "a measured one from the Crystallography Open Database"}, "values": {"gap_slope_with_pressure_meV_per_GPa": -16.1, "gap_slope_with_log_volume_eV": 0.7, "least_direct_gap_slope_with_log_volume_eV": 0.64, "log_moment_slope_with_log_volume": 0.02, "hydrostatic_bulk_modulus_GPa": 43.5}, "ground_state": {"method": "r²SCAN+U", "program": "dft", "energy_above_hull_meV_per_atom": 10, "band_gap_eV": 1.18, "magnetic_order": "antiferromagnetic"}, "notes_on_the_results": {"notes": ["With 2% less and more volume (steps of 0.02 in ln V), and the shape and atoms relaxed, in the same magnetic order, the pressure changes by +0.93 and −0.80 GPa, which is a bulk modulus of 43.5 GPa. Each 1% of volume changes a by 0.51%, b by 0.36% and c by 0.16%, and the angles too.", "The r²SCAN+U gap changes by −14 meV when squeezed and by +14 meV when stretched, so dE/d ln V is 0.70 eV and dE/dP is −16.1 meV per GPa.", "The least direct gap changes by −12 meV when squeezed and by +13 meV when stretched, so its dE/d ln V is 0.64 eV and its dE/dP is −14.6 meV per GPa.", "The integral of the spin density's size, which is 1.01 μB per atom, changes by −0.05% when squeezed and by +0.04% when stretched, so d ln m/d ln V is 0.02.", "A slope of under 1 eV in the volume is within the method's error, so even its sign is unsure.", "The remaining notes are on the crystal's structure and ground state.", "The lowest calculated mixture of competing phases rests on the fitted energy of Cr, with which that metal's compounds are usually off by 0.1 eV for each of its atoms, and seldom by over 0.3. Alloys and other metal-rich compounds of Cr are left out in r²SCAN+U, and one of them might lower the mixture.", "In rougher runs, whose k-points may differ, another magnetic order has nearly the lowest one's energy, and a gap in r²SCAN+U that is about 0.4 eV wider."]}, "run_times": {"this_property": ["r²SCAN+U relaxation in a fixed cell, 9 runs (28 atoms, 120 k-points, spin-polarised): from 29 s (3 steps) to 53 s (5 steps) on 16 vCPUs, summing to 6.2 min.", "r²SCAN+U single point with band energies, 3 runs (28 atoms, 120 k-points, spin-polarised): from 28 s (bands at 39 k-points) to 42 s (bands at 55 k-points) on 16 vCPUs, summing to 1.7 min.", "Together these used 2.1 vCPU-hours."]}}